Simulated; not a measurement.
{"formula": "(NO2)TaF6", "space_group": "Cmmm", "property": "band gap", "method": {"name": "HSE06, without phonons or spin–orbit coupling, but for the values that name the coupling", "program": "dft", "known_error": "In our tests on crystals of molecules or rare-gas atoms, HSE06's gap was 2 to 4.6 eV narrower than our G₀W₀'s and 3.8 narrower than one measured band gap, though 0.3 above one edge of absorption."}, "notes": ["The change that spin–orbit coupling makes to the gap is from HSE06 made self-consistent with it.", "Coordinates of k are in the reciprocal axes of the conventional cell."], "structure": {"cell": {"a": 6.783, "b": 6.893, "c": 5.568}, "sites": [["Ta", "2a", 0, 0, 0], ["N", "2c", 0.5, 0, 0.5], ["O", "4j", 0, 0.3384, 0.5], ["F", "4i", 0, 0.2753, 0], ["F", "8o", 0.1959, 0, 0.2462]], "relaxed_in": "r²SCAN+rVV10", "starting_structure": "a calculated one, made by putting other elements into a structure from the Materials Project or the Crystallography Open Database and relaxing it with the learned potential PET-OMat"}, "values": {"band_gap_eV": 6.06, "gap_type": "indirect", "valence_top_at": "zone-boundary point k = (0.5, 0.5, 0)", "conduction_bottom_at": "zone-boundary point k = (0, 1, 0.5)", "least_direct_gap_eV": 6.12, "least_direct_gap_at": "zone-boundary point k = (0, 1, 0)", "band_gap_with_spin_orbit_eV": 6.06, "least_direct_gap_with_spin_orbit_eV": 6.12}, "ground_state": {"method": "r²SCAN+rVV10", "program": "dft", "energy_above_hull_meV_per_atom": 0, "band_gap_eV": 4.34, "band_gap_with_spin_orbit_eV": 4.33, "magnetic_order": "none"}, "run_times": {"this_property": ["HSE06 single point with band energies (10 atoms, 48 k-points, bands at 6 k-points): 8 s on 16 vCPUs (AMD EPYC).", "HSE06 single point (10 atoms, 32 k-points): 7 s on 16 vCPUs (AMD EPYC).", "HSE06+SOC single point (10 atoms, 32 k-points): 17 s on 16 vCPUs (AMD EPYC).", "Together these used 8.5 vCPU-minutes."]}}